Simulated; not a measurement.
{"formula": "NiAg2Zn3", "space_group": "Cmmm", "property": "optical response and colour of a metal", "method": {"name": "r²SCAN", "program": "dft", "known_error": "In our tests on 21 metals, its reflectance near 633 nm missed the measured one by 4 percentage points in the median, but by 19 to 28 in copper, TiN and AuAl₂, and in an earlier test by 38 in VN."}, "notes": ["The spectrum is that of independent particles, without local fields or spin–orbit coupling. The free electrons' damping isn't calculated, but taken as 0.1 eV. The transitions between bands are smeared by 0.1 eV, and their lifetimes, which would smooth peaks and dips, are left out.", "A reflectance is a flat surface's at normal incidence, and the colour is that of its mirror reflection in daylight. They and ε are means over polarisations. The film is free-standing and has that mean ε, and the sunlight is AM1.5G. The sphere is far smaller than the wavelength, and a value for a range is a mean over photon energy. The dip is the lowest clear local minimum from 390 to 750 nm, and its place is only rough.", "r²SCAN puts the filled d bands of Ag too high, so any transitions from them begin too low, in a true metal by some tenths of an eV.", "The lowest plasmon is taken as the first energy at which ε₁ rises through zero with an ε₂ under 2, or under 5 if that zero is sharp. The strongest peak of energy loss can lie far higher. Over 8 eV ε₁ often grazes zero, so the plasmon can be many eV wide, and another zero could have counted. Its energy hasn't been tested against measurement."], "structure": {"cell": {"a": 4.236, "b": 12.775, "c": 6.304}, "sites": [["Ni", "4i", 0, 0.3416, 0], ["Ag", "2a", 0, 0, 0], ["Ag", "2d", 0, 0, 0.5], ["Ag", "4j", 0, 0.3358, 0.5], ["Zn", "4l", 0, 0.5, 0.2355], ["Zn", "8n", 0, 0.1784, 0.2164]], "relaxed_in": "r²SCAN", "starting_structure": "a calculated one from the Alexandria database"}, "values": {"unscreened_plasma_energy_of_free_electrons_eV": 7.56, "least_unscreened_plasma_energy_over_polarisations_eV": 7.4, "polarisation_of_plasmon_and_onset": "none, as they are those of the mean ε", "lowest_plasmon_eV": 11.21, "interband_onset_eV": null, "reflectance_percent": {"450 nm": 51, "550 nm": 49, "633 nm": 65, "650 nm": 68}, "permittivity_at_633_nm": {"ε1": -7.7, "ε2": 8.0}, "dip_in_reflectance": {"wavelength_nm": 530, "reflectance_percent": 49}, "interband_ε2": {"0.5 eV": 31, "0.75 eV": 25, "1 eV": 12, "1.25 eV": 7.5, "1.5 eV": 6.5, "2 eV": 7.4, "3 eV": 11, "5 eV": 5.9}, "plasmonic_quality_−ε1/ε2_at_633_nm": 0.96, "colour_CIELAB": {"L*": 77, "a*": 9, "b*": 1, "C*": 9}, "sunlight_absorbed_by_an_opaque_piece_percent": 27, "daylight_through_a_10_nm_film_percent": 40, "width_of_hyperbolic_range_eV": 0.0, "absorption_of_a_small_sphere_in_water_um2_per_um3": {"400 to 700 nm": 23, "700 to 1350 nm": 3.0}, "mean_interband_ε2_from_800_to_2500_nm": 15}, "ground_state": {"method": "r²SCAN", "program": "dft", "energy_above_hull_meV_per_atom": 59, "magnetic_order": "none"}, "notes_on_the_results": {"notes": ["The free electrons' plasma energy is 7.56 eV (7.7 along a, 7.4 along b and 7.6 along c). With the transitions between bands, the lowest plasmon lies at 11.21 eV, where the mean ε₁ rises through zero and ε₂, with the free electrons' part, is 1.7.", "Up to 8 eV, the mean ε₂ of the transitions between bands has a local peak of 12 at 2.8 eV. It is already over 1 at 0.3 eV, the lowest energy that is looked at, so no onset is given. A clear window, in which it stays under 1 just above the plasmon, is looked for only where the plasmon lies under 5 eV.", "At 633 nm, depending on the polarisation, it reflects 63% along a, 68% along b and 63% along c, a contrast of 5 points.", "The absorption of a small sphere of it in water has no strong, clear peak between 0.5 and 5 eV, but rises to 83 μm² per μm³ by 5 eV. The sphere's plasmon needs ε₁ near −3.5 and a small ε₂."]}, "run_times": {"this_property": ["r²SCAN single point with independent-particle optics (12 atoms, 360 k-points, 180-point k-mesh for the optics, 158 bands, k·p interpolation between the k-points): 3.4 min on 4 vCPUs (Intel Xeon)."]}}